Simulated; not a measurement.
{"formula": "La2CuS4", "space_group": "P2_1/m", "property": "optical response and colour of a metal", "method": {"name": "r²SCAN", "program": "dft", "known_error": "In our tests on 21 metals, its reflectance near 633 nm missed the measured one by 4 percentage points in the median, but by 19 to 28 in copper, TiN and AuAl₂, and in an earlier test by 38 in VN."}, "notes": ["The spectrum is that of independent particles, without local fields or spin–orbit coupling. The free electrons' damping isn't calculated, but taken as 0.1 eV. The transitions between bands are smeared by 0.1 eV, and their lifetimes, which would smooth peaks and dips, are left out.", "A reflectance is a flat surface's at normal incidence, and the colour is that of its mirror reflection in daylight. They and ε are means over polarisations. The film is free-standing and has that mean ε, and the sunlight is AM1.5G. The sphere is far smaller than the wavelength, and a value for a range is a mean over photon energy. The dip is the lowest clear local minimum from 390 to 750 nm, and its place is only rough.", "The lowest plasmon is taken as the first energy at which ε₁ rises through zero with an ε₂ under 2, or under 5 if that zero is sharp. The strongest peak of energy loss can lie far higher. Over 8 eV ε₁ often grazes zero, so the plasmon can be many eV wide, and another zero could have counted. Its energy hasn't been tested against measurement."], "caution": "Some of these results are doubtful; see the notes after them.", "values": {"unscreened_plasma_energy_of_free_electrons_eV": 2.93, "least_unscreened_plasma_energy_over_polarisations_eV": 0.06, "polarisation_of_plasmon_and_onset": "in the direction in which the crystal conducts best", "lowest_plasmon_eV": 15.58, "interband_onset_eV": 1.19, "reflectance_percent": {"450 nm": 25, "550 nm": 25, "633 nm": 22, "650 nm": 22}, "permittivity_at_633_nm": {"ε1": 7.2, "ε2": 1.6}, "dip_in_reflectance": {"wavelength_nm": 640, "reflectance_percent": 22}, "interband_ε2": {"0.5 eV": 0.0, "0.75 eV": 0.01, "1 eV": 0.18, "1.25 eV": 0.69, "1.5 eV": 1.0, "2 eV": 1.5, "3 eV": 3.6, "5 eV": 7.7}, "colour_CIELAB": {"L*": 57, "a*": -3, "b*": -2, "C*": 4}, "sunlight_absorbed_by_an_opaque_piece_percent": 67, "daylight_through_a_10_nm_film_percent": 69, "width_of_hyperbolic_range_eV": 1.23, "absorption_of_a_small_sphere_in_water_um2_per_um3": {"400 to 700 nm": 7.5, "700 to 1350 nm": 9.2}, "mean_interband_ε2_from_800_to_2500_nm": 0.38}, "structure": {"cell": {"a": 6.815, "b": 5.774, "c": 8.221, "beta": 107.47}, "sites": [["La", "2e", 0.2253, 0.25, 0.4301], ["La", "2e", 0.2456, 0.25, 0.9374], ["Cu", "2e", 0.7447, 0.25, 0.8097], ["S", "2e", 0.9191, 0.25, 0.095], ["S", "2e", 0.929, 0.25, 0.617], ["S", "4f", 0.4898, 0.5119, 0.7408]], "relaxed_in": "r²SCAN", "starting_structure": "a calculated one from the Alexandria database"}, "ground_state": {"method": "r²SCAN", "program": "dft", "energy_above_hull_meV_per_atom": 19, "magnetic_order": "none"}, "notes_on_the_results": {"notes": ["The free electrons' plasma energy is 2.93 eV (5.1 along b, 0.2 at 31° from c and 0.1 at 49° from a). The plasmon is given for light polarised in the direction in which the crystal conducts best. That polarisation's ε₁ first rises through zero at 1.76 eV, but with an ε₂ of 2.3 that is too damped to count as a plasmon. With such a loss a zero counts only if its width is under a fifth of its energy, and this one's width is 0.44 eV. The lowest zero that is sharp, or has little loss, is the plasmon at 15.58 eV.", "Up to 8 eV, the mean ε₂ of the transitions between bands has local peaks of 6.8 at 3.8 eV and 9.0 at 6.0 eV. For light polarised in the direction in which the crystal conducts best, the ε₂ of the transitions between bands first reaches 1 at 1.19 eV. A clear window, in which it stays under 1 just above the plasmon, is looked for only where the plasmon lies under 5 eV.", "At 633 nm, by axis, ε is 1.7 + 2.3i along b, 9.4 + 0.79i along c and 10 + 1.5i perpendicular to the bc plane. Depending on the polarisation, the reflectance runs from 12 to 28%, a contrast of 16 points.", "Between 0.5 and 5 eV, a small sphere of it in water absorbs with its most prominent peak at 1.52 eV, where its cross-section for each volume is 19 μm² per μm³ and ε is −2.9 + 2.8i for the polarisation that absorbs most. By 5 eV that cross-section has risen further, to 29. The sphere's plasmon needs ε₁ near −3.5 and a small ε₂.", "From 0.3 eV, the lowest energy that is looked at, to 1.53 eV the crystal is hyperbolic: ε₁ is negative for one polarisation and positive for another, and in both larger in size than ε₂. The loss matters least at 0.85 eV, where ε is −27 + 4.2i along b and 8.6 + 0.03i nearly perpendicular to the bc plane. Its upper end is set by the negative ε₁, and just beyond it ε is −2.7 + 2.7i along b.", "Its free electrons move almost only along one direction. Such a metal often opens a gap by a Peierls distortion, which needs a larger cell or less symmetry than the relaxation allows. r²SCAN misplaces the f levels of La, so the transitions from or to them are unreliable.", "The remaining notes are on the crystal's structure and ground state.", "Another structure of this formula, a measured one (COD 1535215) in space group P2_1/c, lies 18 meV per atom below the crystal."]}, "run_times": {"this_property": ["r²SCAN single point with independent-particle optics (14 atoms, 200 k-points, 100-point k-mesh for the optics, 201 bands, k·p interpolation between the k-points): 60 s on 16 vCPUs (AMD EPYC)."]}}